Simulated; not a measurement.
{"formula": "In2Te5", "space_group": "Cc", "property": "point defect", "of": {"defect": "Te vacancy", "site": ["Te", "4a", 0.4879, 0.2701, 0.7404]}, "method": {"name": "DD-RSH-CAM supercell at one k-point, with the atoms relaxed from where r²SCAN+rVV10 left them after a search in PBEsol, and corrected for its size, with r²SCAN+rVV10's changes of energy in a larger supercell of 112 atoms", "program": "VASP 6.6.1, with our DFT code for the band gap and the permittivities, and pydefect 0.10.1 for the correction", "known_error": "Seven anion vacancies' levels were 0.2 eV from measured ones on average; those tests had no larger supercell and no relaxation in the hybrid."}, "notes": ["An element's sites are numbered in the order in which the structure lists them.", "The remaining notes are on the crystal's structure and ground state.", "Without spin–orbit coupling, a narrow gap in r²SCAN+rVV10 of a compound of Sb, Te, Hg or Tl can be too wide as well as too narrow."], "caution": "Some of these results are doubtful; see the notes after them.", "structure": {"cell": {"a": 4.333, "b": 16.617, "c": 13.64, "beta": 91.17}, "sites": [["In", "4a", 0, 0.0026, 0], ["In", "4a", 0.0111, 0.3845, 0.1692], ["Te", "4a", 0.0116, 0.0102, 0.7115], ["Te", "4a", 0.024, 0.3065, 0.5897], ["Te", "4a", 0.4674, 0.3408, 0.4366], ["Te", "4a", 0.4879, 0.2701, 0.7404], ["Te", "4a", 0.4957, 0.1026, 0.458]], "relaxed_in": "r²SCAN+rVV10", "starting_structure": "a calculated one from the Materials Project"}, "values": {"host_band_gap_eV": 1.53, "stable_charges": [2, 0, -2], "further_charges_may_be_stable": true, "transition_levels": [{"charges": "+2/0", "above_valence_band_eV": 0.1, "below_conduction_band_eV": 1.43}, {"charges": "0/-2", "above_valence_band_eV": 1.13, "below_conduction_band_eV": 0.41}]}, "ground_state": {"method": "r²SCAN+rVV10", "program": "our DFT code", "energy_above_hull_meV_per_atom": 0, "magnetic_order": "none"}, "notes_on_the_results": {"notes": ["Charges from +2 to −2 were calculated, in a supercell of 56 atoms whose images lie 10.5 Å apart. There, at one mean-value k-point, away from Γ, VASP relaxed 46 defect structures with PBEsol, and then, with r²SCAN+rVV10, the best at each charge that the defect held. A relaxation stops, often at its first step in the second functional, once it is predicted to gain under 4 meV more in the first or 8 meV in the second, and that gain is counted. One that runs out of steps may have up to 50 meV left. The size correction (after Kumagai and Oba) uses a static permittivity taken as 12 to 103 by axis. In our DFT code's perturbation theory with r²SCAN a polar vibration is too near zero in frequency to fix the permittivity, and that vibration is taken as real and very soft. Each of three sites of Te had its own search through the charges. The numbers here are for the site Te4, on which the defect costs least in r²SCAN+rVV10, to within 0.1 eV, in mid-gap. Of the five sites that Te has, only three were calculated.", "VASP then relaxed the perfect cell and five of the defect's structures in DD-RSH-CAM, on the same lattice but without dispersion forces. The perfect cell's atoms moved by up to 0.08 Å, which gained 0.12 eV, and the defect's structures were given the same moves beforehand. The valence-band top is the perfect cell's highest level, moved by r²SCAN's step from its k-point to the true top. The gap of 1.53 eV is DD-RSH-CAM's by our DFT code on r²SCAN's structure, plus the 0.16 eV by which relaxing widened it at the cell's k-point. These values leave out spin–orbit coupling, which narrows the ground state's gap by 0.09 eV. DD-RSH-CAM's share of exact exchange falls from 100% at short range to 8% at long range, which is the inverse of the crystal's electronic permittivity, and is half way between at 0.4 Å.", "With r²SCAN+rVV10, VASP also relaxed the states that are stable or nearly so in a larger supercell, of 112 atoms whose images lie 16.6 Å apart, and corrected them likewise. That changed their energies by −0.11 eV at +2, −0.11 eV at +1, −0.12 eV at 0, −0.09 eV at −1 and −0.15 eV at −2. DD-RSH-CAM wasn't run in that cell, and its energies at those charges are given the same changes.", "As the Fermi level rises through the gap, the defect's charge goes from +2 to 0, then −2. (+2/0) lies 0.10 eV above the valence-band top and 1.43 eV below the conduction-band bottom. It takes more than one electron at once, but there the charge +1 lies 0.06 eV higher, so near that a negative U isn't shown. (0/−2) lies 1.13 eV above the valence-band top and 0.41 eV below the conduction-band bottom. It takes more than one electron at once (negative U), and there the charge −1 lies 0.11 eV higher.", "Counting from the valence-band top, the study from r²SCAN+rVV10's energies, in HSE06's gap of 1.3 eV, has (+2/0) at 0.07 eV; (0/−1) at 0.96 eV. That puts (+2/0) 1.26 eV and (0/−1) 0.36 eV below HSE06's conduction-band bottom. Not all of that study's levels are settled.", "At a charge of 0, its nearest In (at first 2.75 Å away) moves about 0.25 Å inwards, and its 2 nearest Te (at first 2.83 to 3.26 Å away) move by up to 0.4 Å inwards. At a charge of −2, its nearest In (at first 2.75 Å away) moves about 0.55 Å inwards, and its 2 nearest Te (at first 2.83 to 3.26 Å away) move by 0.3 to 0.6 Å inwards. At a charge of +2, its nearest In (at first 2.75 Å away) moves about 0.05 Å outwards, and its 2 nearest Te (at first 2.83 to 3.26 Å away) move by up to 0.3 Å inwards.", "The defect's own relaxation in DD-RSH-CAM gained 0.13 eV at +2, 0.08 eV at +1, 0.13 eV at 0, 0.04 eV at −1 and 0.07 eV at −2.", "The following capture's numbers are only for information, and aren't settled, since one of its two states isn't counted as stable. At a charge of −2 the defect can capture a hole from the valence-band top, which frees 1.02 eV. The atoms then move, by 6.8 amu^½ Å in mass-weighted distance, and give 0.27 eV to phonons, so the emission peaks at 0.75 eV. Of that relaxation, 0.06 eV is the correction for the cell's size, mostly for the ions' polarisation beyond it. The motion and its forces are only those within the cell. By the forces that set off that motion, the phonons' mean energy is 10 meV, and so the Huang–Rhys factor is 28. That makes the band 0.12 eV wide at half its height in the cold, and 0.28 eV at 300 K. The two states' parabolas cross 0.52 eV up, which is the classical barrier to capture without light. Any error in DD-RSH-CAM's gap passes into these energies. This capture is at the level (−1/−2), 1.02 eV above the valence-band top and 0.52 eV below the conduction-band bottom. That isn't among the levels above, since the state at a charge of −1 misses being stable by 0.11 eV where it comes nearest. In that state, with one unpaired electron and 72% of the atoms' spin on three Te, its nearest In (at first 2.75 Å away) moves about 0.45 Å inwards, and its 2 nearest Te (at first 2.83 to 3.26 Å away) move about 0.25 Å inwards.", "At a charge of +2 at least one starting structure didn't settle, or rearranged the whole cell, and is left out. That near the valence-band top, and at so high a charge, (+2/0) may not lie in the gap at all, given the error of the correction for the cell's size.", "The levels on the other sites are only for information, and are from r²SCAN+rVV10's energies in the first supercell, counted from HSE06's valence-band top. On Te5 it costs 0.61 eV more in mid-gap, and has (+2/0) at 0.16 eV; (0/−2) at 1.14 eV. On Te1 it costs 0.64 eV more in mid-gap, and has (+2/0) at 0.18 eV; (0/−2) at 1.18 eV."]}, "run_times": {"this_property": ["Our DFT code, r²SCAN DFPT permittivity and Born charges with their ground state (14 atoms, 81 k-points, 300-point k-mesh for the density and further k-points of its own for the field's response): 7.0 min on 16 vCPUs (AMD EPYC).", "Our DFT code, RPA@r²SCAN dielectric matrix at one q-point with its ground state (14 atoms, 3 k-points, 2,048 empty bands, 150 eV screening cutoff): 3.1 min on 16 vCPUs (AMD EPYC).", "Our DFT code, DD-RSH-CAM single point (14 atoms, 45 k-points): 5.2 min on 32 vCPUs (AMD EPYC).", "Our DFT code, DD-RSH-CAM's screened stand-in single point with band energies (14 atoms, 45 k-points, bands at 8 k-points): 7.7 min on 32 vCPUs (AMD EPYC).", "Our DFT code, r²SCAN single point (14 atoms, 24 k-points): 15 s on 4 vCPUs (AMD EPYC).", "Our DFT code, r²SCAN single point (14 atoms, 96 k-points): 16 s on 16 vCPUs (AMD EPYC).", "Our DFT code, r²SCAN single point with band energies, 3 runs (14 atoms, 24 k-points): from 15 s (bands at 51 k-points) to 18 s (bands at 67 k-points) on 16 vCPUs (AMD EPYC), summing to 50 s.", "Our DFT code, r²SCAN single point with band energies (14 atoms, 45 k-points, bands at 4 k-points): 29 s on 4 vCPUs (AMD EPYC).", "Our DFT code, HSE06 single point with band energies (14 atoms, 45 k-points, bands at 8 k-points): 6.6 min on 32 vCPUs (AMD EPYC).", "Our DFT code, r²SCAN DFPT Γ-point phonons, permittivity and Born charges with their ground state (14 atoms, 81 k-points, 300-point k-mesh for the density and further k-points of its own for the field's response): 8.6 min on 16 vCPUs (AMD EPYC).", "Our DFT code, r²SCAN DFPT Γ-point phonons with their ground state (14 atoms, 180 k-points): 6.0 min on 16 vCPUs (AMD EPYC).", "pydefect, finite-size charge corrections, 59 runs: 2 to 4 s each on 4 vCPUs, summing to 2.9 min.", "Its runs, timed or not, include those on the perfect crystal, and the semilocal search for the defect's structures."]}}